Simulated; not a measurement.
{"formula": "CaBi2S4", "space_group": "Pnma", "property": "lattice thermal conductivity", "of": {"temperature_K": 300}, "method": {"name": "the phonons' Boltzmann equation with three-phonon, four-phonon and isotope scattering, and wave-like tunnelling between branches, on forces from r²SCAN+rVV10", "program": "The DFT code, phono3py 4.13 and FourPhonon 1.3, with our own scripts for the force constants", "known_error": "In our test of r²SCAN near 300 K on 7 crystals with such strongly damped phonons, it was typically a factor of 1.4 from the measured value, and mostly too low."}, "notes": ["The crystal is taken as perfectly ordered, and any mixing of its elements on one kind of site, as in a solid solution, would usually lower the conductivity, and greatly if their masses differ widely.", "The conductivity is a mean over directions, for the perfect lattice as it is at 0 K, whether or not that survives to this temperature.", "The force constants were fitted to the forces in 50 randomly displaced supercells, with Born charges found by perturbation theory with r²SCAN.", "The strongest bonds set the cubic forces' share, which says little of a loosely held atom.", "The carriers' medians are weighted by the heat that each mode carries, and that of the free path needn't be the product of the other two. These medians follow whichever modes still carry the heat, so more scattering can raise them.", "The carriers' speed along a direction is only its part that way, and the figures that name no direction are of the mean.", "Branches are counted from the lowest at each wavevector.", "The phonons' mesh has 325 wavevectors, and a listed mode's share of the heat is that of all its equivalent wavevectors together. The modes nearest Γ also stand for the longer waves that the mesh misses, so their shares, and those of the lowest frequencies, depend on the mesh.", "Tunnelling between branches is in the conductivity, and is left out of the shares of the heat and of the medians.", "An element's sites are numbered in the order in which the structure lists them.", "Wavevectors q are in the reciprocal axes of the conventional cell.", "The vibrations are calculated without spin–orbit coupling, which can shift them with such heavy atoms.", "The remaining notes are on the crystal's structure and ground state.", "Without spin–orbit coupling, the gap in r²SCAN+rVV10 of a compound of Pb, Bi or Po can be far wider than the real one, as it is in PbTe and Bi₂Te₃.", "With spin–orbit coupling a gap in r²SCAN+rVV10 is usually too narrow, so it needn't be nearer the real one than the gap without."], "caution": "Some of these results are doubtful; see the notes after them.", "values": {"conductivity_W_per_m_K": 1.5, "conductivity_by_axis_W_per_m_K": {"a": 1.1, "b": 2.4, "c": 1.0}, "isotopically_pure_conductivity_W_per_m_K": 1.5, "conductivity_in_100_nm_grains_W_per_m_K": 1.2, "conductivity_by_axis_within_one_100_nm_grain_W_per_m_K": {"a": 0.91, "b": 2.0, "c": 0.77}, "frequency_below_which_heat_is_carried_in_100_nm_grains_cm-1": {"50%": 42, "90%": 134}, "percent_of_heat_by_the_lowest_three_branches_in_100_nm_grains": 38, "lattice_thermal_diffusivity_mm2_per_s": 0.98, "isochoric_heat_capacity_MJ_per_m3_K": 1.56, "heat_carriers": {"median_free_path_nm": 14, "median_speed_km_per_s": 1.5, "median_lifetime_ps": 9.5, "percent_of_heat_capacity_that_carries_half_the_heat": 1.3}, "heat_carriers_along_the_best_direction": {"median_speed_km_per_s": 1.3, "median_lifetime_ps": 7.1, "percent_of_heat_capacity_that_carries_half_the_heat": 1.8}, "heat_carriers_along_the_worst_direction": {"median_speed_km_per_s": 1.3, "median_lifetime_ps": 22, "percent_of_heat_capacity_that_carries_half_the_heat": 0.14}, "frequency_below_which_heat_is_carried_cm-1": {"50%": 35, "90%": 103}, "percent_of_heat_by_frequency_cm-1": {"0 to 20": 23, "20 to 40": 34, "40 to 60": 16, "60 to 80": 12, "80 to 100": 5, "100 to 120": 2, "120 to 140": 2, "140 to 160": 2, "160 to 180": 2, "over 180": 4}, "percent_of_heat_by_branch": {"1": 15, "2": 16, "3": 18, "4": 4, "5": 4, "6": 2, "7 to 84": 41}, "modes_that_carry_the_most_heat": [{"branch": 3, "at": "q = (0, 1/13, 0)", "equivalent_wavevectors": 2, "frequency_cm-1": 28, "speed_km_per_s": 4.2, "lifetime_ps": 25, "percent_of_heat": 3.0}, {"branch": 3, "at": "q = (0, 0, 1/5)", "equivalent_wavevectors": 2, "frequency_cm-1": 18, "speed_km_per_s": 3.5, "lifetime_ps": 44, "percent_of_heat": 2.6}, {"branch": 2, "at": "q = (1/5, 1/13, 1/5)", "equivalent_wavevectors": 8, "frequency_cm-1": 22, "speed_km_per_s": 2.1, "lifetime_ps": 34, "percent_of_heat": 2.6}, {"branch": 3, "at": "q = (1/5, 0, 0)", "equivalent_wavevectors": 2, "frequency_cm-1": 17, "speed_km_per_s": 3.5, "lifetime_ps": 43, "percent_of_heat": 2.5}, {"branch": 3, "at": "q = (1/5, 0, 1/5)", "equivalent_wavevectors": 4, "frequency_cm-1": 26, "speed_km_per_s": 3.5, "lifetime_ps": 22, "percent_of_heat": 2.3}, {"branch": 3, "at": "q = (0, 1/13, 1/5)", "equivalent_wavevectors": 4, "frequency_cm-1": 30, "speed_km_per_s": 3.6, "lifetime_ps": 15, "percent_of_heat": 2.0}, {"branch": 2, "at": "q = (0, 1/13, 1/5)", "equivalent_wavevectors": 4, "frequency_cm-1": 19, "speed_km_per_s": 2.2, "lifetime_ps": 39, "percent_of_heat": 1.9}, {"branch": 2, "at": "q = (1/5, 1/13, 0)", "equivalent_wavevectors": 4, "frequency_cm-1": 17, "speed_km_per_s": 2.1, "lifetime_ps": 40, "percent_of_heat": 1.9}], "heat_capacity_weighted_anharmonic_linewidth_percent_of_frequency": 4.1, "cubic_forces_at_classical_thermal_displacements_percent_of_harmonic": 20, "four_phonon_percent_of_heat_carrying_phonons_scattering": 7, "tunnelling_percent_of_conductivity": 22}, "structure": {"cell": {"a": 13.52, "b": 3.936, "c": 13.21}, "sites": [["Ca", "4c", 0.125, 0.25, 0.0944], ["Bi", "4c", 0.3491, 0.25, 0.311], ["Bi", "4c", 0.3919, 0.25, 0.9226], ["S", "4c", 0.0339, 0.25, 0.894], ["S", "4c", 0.2558, 0.25, 0.4889], ["S", "4c", 0.2949, 0.25, 0.7427], ["S", "4c", 0.4794, 0.25, 0.1283]], "relaxed_in": "r²SCAN+rVV10", "starting_structure": "a calculated one from the Alexandria database"}, "ground_state": {"method": "r²SCAN+rVV10", "program": "dft", "energy_above_hull_meV_per_atom": 23, "magnetic_order": "none"}, "notes_on_the_results": {"notes": ["The conductivity would be 6% higher without four-phonon scattering, and 1% lower in the relaxation-time approximation.", "Our own correction for the longest sound waves, which phono3py's mesh samples poorly, gives 10% of the conductivity.", "The grains' walls are taken to scatter every phonon. The conductivity in grains includes 0.33 W/(m K) of tunnelling, which was calculated again with the walls' scattering added to the modes' widths. The values by axis within one grain include tunnelling.", "Tunnelling isn't calculated again for the mean values without four-phonon scattering and with one isotope of each element, but is held at 0.33 W/(m K).", "By the fitted force constants, the lowest optical mode at Γ is 26 cm⁻¹, moving the atoms mostly along b, with 84% of its kinetic energy on Bi (54% on Bi2 and 30% on Bi1) and 15% on S; and the lowest mode of the waves that double the cell, at q = (0, 0, 1/2), is 18 cm⁻¹, moving the atoms mostly along b, with 78% of its kinetic energy on Bi (42% on Bi2 and 36% on Bi1) and 18% on S. Under 40 cm⁻¹ the fit can be off by tens of cm⁻¹, and can hide a weak instability. A mode can be low because its atoms are heavy, so these shares needn't show which atom is held most loosely.", "At 300 K its phonons are strongly damped. Heat then also shifts their frequencies, which is left out, and can change the value by a third or more.", "A separate calculation of its harmonic spectrum, by frozen waves, found no imaginary mode at its own wavevectors."]}, "run_times": {"this_property": ["Drawing of randomly displaced supercells: 2 s on 4 vCPUs (Intel Xeon).", "r²SCAN+rVV10 single point, 54 runs: from 19 s (84 atoms, 5 k-points) to 2.7 min (140 atoms, 2×2×2 k-mesh) on 16 vCPUs, summing to 51 min.", "r²SCAN DFPT permittivity and Born charges with their ground state (28 atoms, 24 k-points, further k-points of its own for the field's response): 2.3 min on 16 vCPUs (Intel Xeon).", "phono3py and FourPhonon, phonon Boltzmann transport with three-phonon scattering and randomly sampled four-phonon processes, after a fit of force constants to given forces (28 atoms, 325 three-phonon q-points): 6.2 min on 16 vCPUs (Intel Xeon).", "Together these used 16 vCPU-hours."]}}